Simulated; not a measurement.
{"material": "amorphous Ti₀.₉Sc₀.₁O₁.₉₅ on GaAs", "family": "amorphous insulators on silicon, germanium and other cubic channels", "design": {"channel": "GaAs", "host": "Ti", "guest": "Sc", "share": 0.1, "nitrogen": 0}, "what": "one periodic stack of amorphous Ti₀.₉Sc₀.₁O₁.₉₅ and GaAs(001), with two interfaces", "formula": "Ga48Sc4Ti40As40O98", "method": "A stack is periodic, with two abrupt interfaces on GaAs(001), and has no native oxide, interlayer, hydrogen or fixed charge. Both of the channel's faces end in Ga. The insulator has just enough extra anions to take the electrons of the faces' cut bonds. The insulator was melted and quenched between the faces by the learned potential PET-MAD, with every mass set to 25 u, under restraints that keep the channel whole, its back bonds free of anions, the anions apart and the film unpolarised. Then r²SCAN relaxed it for up to about eight steps at one k-point, with the channel's inner planes held, and lined up the two sides by the potentials at their atoms. The insulator's edges are medians over 6 cells of the glass alone, which PET-MAD quenched and r²SCAN relaxed. They are from PBE0 with 1/ε∞ of exact exchange, in one snapshot of PET-MAD's zero-point and 300 K vibrations. The channel's edges are HSE06's at r²SCAN's lattice, with the valence edge raised as spin–orbit coupling raises r²SCAN's. The code is our DFT code, but for the channel's lattice and spin–orbit shift and the glass's ε∞, which are VASP's.", "check_against_measurements": {"summary": "This method failed its check, against internal photoemission from one group on 12 channels and photoemission from seven groups on silicon. Between channels, a change in the insulator's conduction edge over the channel's valence edge was 0.68 eV off (root mean square), where 0.5 was allowed and predicting no change gives 0.70. A change of insulator was 0.69 eV off for electrons, against 0.64, and 0.87 for holes, against 0.92. Without silica, both were about twice as far off as predicting no change. Against internal photoemission, the conduction edges of insulators other than silica lay 0.5 eV too low on silicon, on average, and 0.5 eV too high on germanium. Barriers for holes were 0.7 eV too high on average, and Al₂O₃'s and HfO₂'s on silicon 0.9 to 2.3 eV too high. Nine of the alloy channels weren't compared, SiGe among them. The channel's gap, which the barrier for electrons subtracts, is unchecked, as are the density, the permittivity and the bonds.", "properties": {}}, "caveats": ["The potential feels no long-range field, and it sets where the ions near the interface end up, and so the interface's dipole. Melting eight pairs again in r²SCAN moved their mean barriers by up to 0.7 eV, and the standard errors leave that out.", "A stack has a gap if r²SCAN gives it over 0.3 eV at its one k-point. The others are averaged in, and the mean is unsound if they are the majority.", "By our own rule, a cell is partly crystallised if its cations' strongest Bragg peak is over half a perfect crystal's. Glassy ones have 0.15 to 0.4 of it, and some lie between.", "The hybrid's gaps of these glasses can miss those of real films by about 2 eV either way. Silica's is 9.9 eV against a measured 8.9 (Afanas'ev and Stesmans, 2000)."], "this_stack": {"electron_barrier_ev": 0.693, "hole_barrier_ev": 2.842, "r2scan_gap_at_one_k_point_ev": 1.478}, "mean_of_all_stacks": {"electron_barrier_ev": 0.654, "hole_barrier_ev": 2.881, "percent_with_a_gap": 100.0}, "partly_crystallised": false, "strongest_bragg_peak_of_the_cations": 0.2, "mean_atom_of_the_channel_faces": {"bonds_to_insulator_anions": 2.0, "bonds_to_insulator_cations": 0.188, "bonds_along_the_face": 0.0, "share_with_under_four_bonds": 0.0}, "largest_force_left_ev_angstrom": 0.132, "quench_ps": 14.4, "structure_from_learned_potential": {"lattice_angstrom": [[11.336, 0.0, 0.0], [0.0, 11.336, 0.0], [0.0, 0.0, 31.997]], "sites_fractional": [["Ga", 0.0031, 0.9973, 0.4345], ["Ga", 0.2231, 0.1996, 0.4425], ["Ga", 0.0003, 0.5037, 0.4436], ["Ga", 0.2199, 0.7094, 0.446], ["Ga", 0.5247, 0.0205, 0.4407], ["Ga", 0.7224, 0.2275, 0.4455], ["Ga", 0.4976, 0.5028, 0.4473], ["Ga", 0.7852, 0.7931, 0.4423], ["As", 0.1229, 0.365, 0.4028], ["As", 0.3756, 0.1202, 0.3973], ["As", 0.1291, 0.8608, 0.3981], ["As", 0.3719, 0.6209, 0.4006], ["As", 0.6217, 0.3758, 0.4017], ["As", 0.8702, 0.1295, 0.3983], ["As", 0.6314, 0.8779, 0.3977], ["As", 0.8722, 0.6275, 0.4011], ["Ga", 0.998, 0.2504, 0.3548], ["Ga", 0.2506, 0.9947, 0.3544], ["Ga", 0.9983, 0.7464, 0.354], ["Ga", 0.2498, 0.4949, 0.3562], ["Ga", 0.4985, 0.2539, 0.3553], ["Ga", 0.7518, 0.0021, 0.3533], ["Ga", 0.4987, 0.7489, 0.3559], ["Ga", 0.7459, 0.4985, 0.3562], ["As", 0.125, 0.125, 0.31], ["As", 0.375, 0.375, 0.31], ["As", 0.125, 0.625, 0.31], ["As", 0.375, 0.875, 0.31], ["As", 0.625, 0.125, 0.31], ["As", 0.875, 0.375, 0.31], ["As", 0.625, 0.625, 0.31], ["As", 0.875, 0.875, 0.31], ["Ga", 0.0, 0.0, 0.2657], ["Ga", 0.25, 0.25, 0.2657], ["Ga", 0.0, 0.5, 0.2657], ["Ga", 0.25, 0.75, 0.2657], ["Ga", 0.5, 0.0, 0.2657], ["Ga", 0.75, 0.25, 0.2657], ["Ga", 0.5, 0.5, 0.2657], ["Ga", 0.75, 0.75, 0.2657], ["As", 0.125, 0.375, 0.2214], ["As", 0.375, 0.125, 0.2214], ["As", 0.125, 0.875, 0.2214], ["As", 0.375, 0.625, 0.2214], ["As", 0.625, 0.375, 0.2214], ["As", 0.875, 0.125, 0.2214], ["As", 0.625, 0.875, 0.2214], ["As", 0.875, 0.625, 0.2214], ["Ga", 0.0, 0.25, 0.1771], ["Ga", 0.25, 0.0, 0.1771], ["Ga", 0.0, 0.75, 0.1771], ["Ga", 0.25, 0.5, 0.1771], ["Ga", 0.5, 0.25, 0.1771], ["Ga", 0.75, 0.0, 0.1771], ["Ga", 0.5, 0.75, 0.1771], ["Ga", 0.75, 0.5, 0.1771], ["As", 0.125, 0.125, 0.1329], ["As", 0.375, 0.375, 0.1329], ["As", 0.125, 0.625, 0.1329], ["As", 0.375, 0.875, 0.1329], ["As", 0.625, 0.125, 0.1329], ["As", 0.875, 0.375, 0.1329], ["As", 0.625, 0.625, 0.1329], ["As", 0.875, 0.875, 0.1329], ["Ga", 0.9979, 0.0037, 0.0903], ["Ga", 0.2515, 0.2532, 0.0872], ["Ga", 0.9997, 0.5013, 0.0898], ["Ga", 0.2471, 0.7547, 0.0892], ["Ga", 0.503, 0.0011, 0.0875], ["Ga", 0.7438, 0.2521, 0.0883], ["Ga", 0.4964, 0.504, 0.0876], ["Ga", 0.7464, 0.7504, 0.0879], ["As", 0.1285, 0.3889, 0.0436], ["As", 0.3824, 0.1316, 0.0435], ["As", 0.1253, 0.8871, 0.0464], ["As", 0.3697, 0.6341, 0.0439], ["As", 0.6241, 0.383, 0.0434], ["As", 0.8692, 0.1199, 0.0459], ["As", 0.6274, 0.8769, 0.0413], ["As", 0.8737, 0.6224, 0.0461], ["Ga", 0.9792, 0.2705, 0.0109], ["Ga", 0.2624, 0.9989, 0.0022], ["Ga", 0.0003, 0.7538, 0.0075], ["Ga", 0.2197, 0.5483, 0.9984], ["Ga", 0.4962, 0.2679, 0.9982], ["Ga", 0.7835, 0.9697, 0.9982], ["Ga", 0.4738, 0.7772, 1.0], ["Ga", 0.7673, 0.4876, 0.9992], ["Ti", 0.317, 0.4056, 0.7643], ["O", 0.2532, 0.7941, 0.9072], ["O", 0.7273, 0.5546, 0.9502], ["O", 0.851, 0.2853, 0.8156], ["O", 0.2402, 0.6514, 0.6553], ["Ti", 0.8764, 0.8951, 0.526], ["O", 0.8495, 0.9312, 0.8655], ["O", 0.7941, 0.7588, 0.7926], ["Ti", 0.7443, 0.956, 0.6097], ["O", 0.3186, 0.0531, 0.7301], ["Ti", 0.3495, 0.1816, 0.7007], ["O", 0.0174, 0.9871, 0.9218], ["Ti", 0.9062, 0.8664, 0.9182], ["O", 0.2964, 0.7751, 0.7343], ["O", 0.6358, 0.52, 0.7127], ["O", 0.0016, 0.7465, 0.9111], ["O", 0.7035, 0.2626, 0.7483], ["O", 0.9551, 0.1997, 0.8864], ["O", 0.1159, 0.0839, 0.4642], ["O", 0.9489, 0.4639, 0.4971], ["Ti", 0.2417, 0.6403, 0.7116], ["Ti", 0.6445, 0.6615, 0.9214], ["Sc", 0.7961, 0.4681, 0.6883], ["Ti", 0.5975, 0.2624, 0.8948], ["O", 0.8679, 0.1577, 0.7135], ["O", 0.7527, 0.963, 0.5536], ["O", 0.3589, 0.1164, 0.6473], ["O", 0.2646, 0.9634, 0.5403], ["O", 0.5017, 0.7783, 0.5439], ["O", 0.5206, 0.9281, 0.9166], ["O", 0.8546, 0.5226, 0.8574], ["O", 0.3669, 0.8878, 0.9807], ["O", 0.2118, 0.2722, 0.6996], ["O", 0.9718, 0.4005, 0.7102], ["O", 0.5396, 0.1582, 0.6912], ["Ti", 0.8397, 0.3734, 0.5345], ["O", 0.0236, 0.218, 0.9587], ["O", 0.5197, 0.1526, 0.7985], ["Ti", 0.773, 0.9013, 0.8176], ["O", 0.4237, 0.3176, 0.8884], ["Ti", 0.165, 0.0728, 0.5243], ["O", 0.4409, 0.9374, 0.4782], ["O", 0.5792, 0.6049, 0.8715], ["O", 0.945, 0.9119, 0.6921], ["O", 0.431, 0.9261, 0.7939], ["O", 0.1459, 0.5946, 0.8693], ["Ti", 0.512, 0.0824, 0.6408], ["O", 0.755, 0.332, 0.8969], ["O", 0.1072, 0.6082, 0.4718], ["O", 0.016, 0.1823, 0.6474], ["O", 0.2882, 0.7479, 0.4945], ["Ti", 0.9086, 0.3225, 0.9249], ["O", 0.1062, 0.4405, 0.6397], ["O", 0.1455, 0.1641, 0.5709], ["O", 0.9158, 0.7736, 0.5559], ["O", 0.5261, 0.6952, 0.9553], ["O", 0.4182, 0.305, 0.7364], ["Ti", 0.5017, 0.0306, 0.8303], ["O", 0.9966, 0.4357, 0.9095], ["O", 0.7417, 0.0564, 0.6615], ["O", 0.787, 0.2974, 0.4913], ["O", 0.1848, 0.423, 0.5299], ["Ti", 0.705, 0.1989, 0.6934], ["O", 0.7369, 0.3169, 0.6614], ["O", 0.9973, 0.1415, 0.7855], ["O", 0.9978, 0.7004, 0.6312], ["O", 0.0703, 0.6649, 0.7139], ["O", 0.507, 0.8994, 0.7025], ["Ti", 0.9132, 0.0491, 0.6711], ["Ti", 0.8445, 0.168, 0.7711], ["Sc", 0.3452, 0.9371, 0.9183], ["O", 0.9064, 0.0136, 0.613], ["O", 0.6178, 0.1144, 0.876], ["Sc", 0.8961, 0.7376, 0.6828], ["O", 0.1118, 0.6639, 0.9789], ["O", 0.15, 0.1324, 0.858], ["O", 0.6267, 0.9141, 0.8405], ["Ti", 0.8579, 0.6453, 0.5925], ["O", 0.186, 0.4994, 0.7492], ["O", 0.906, 0.8965, 0.4656], ["Ti", 0.5079, 0.5358, 0.6796], ["Ti", 0.0214, 0.222, 0.8339], ["O", 0.2713, 0.2024, 0.4993], ["O", 0.3876, 0.4106, 0.4744], ["O", 0.7763, 0.0311, 0.7839], ["O", 0.7579, 0.0142, 0.9441], ["O", 0.3756, 0.5333, 0.7132], ["O", 0.5801, 0.5877, 0.4858], ["O", 0.8651, 0.3633, 0.9826], ["O", 0.734, 0.7979, 0.914], ["Ti", 0.0825, 0.5413, 0.5279], ["Ti", 0.7659, 0.4047, 0.8404], ["O", 0.7146, 0.6383, 0.5667], ["O", 0.9463, 0.526, 0.5703], ["Ti", 0.0753, 0.3205, 0.674], ["Ti", 0.0935, 0.1218, 0.9182], ["Ti", 0.6079, 0.8131, 0.6687], ["O", 0.1558, 0.6301, 0.5681], ["O", 0.3747, 0.0728, 0.8661], ["Ti", 0.5698, 0.3426, 0.5924], ["O", 0.8152, 0.5883, 0.6465], ["O", 0.7387, 0.7869, 0.4973], ["Ti", 0.6253, 0.6946, 0.5238], ["Ti", 0.017, 0.5417, 0.7455], ["O", 0.5766, 0.1819, 0.6043], ["O", 0.5271, 0.6842, 0.6576], ["O", 0.6218, 0.1213, 0.4658], ["Ti", 0.9943, 0.1376, 0.5853], ["O", 0.4371, 0.4697, 0.7941], ["O", 0.5776, 0.9355, 0.6242], ["O", 0.8938, 0.8527, 0.9799], ["O", 0.2889, 0.2946, 0.8086], ["Ti", 0.3875, 0.9074, 0.7406], ["O", 0.5661, 0.6839, 0.7819], ["O", 0.5177, 0.4284, 0.6378], ["O", 0.3655, 0.3492, 0.9786], ["O", 0.2309, 0.0562, 0.9478], ["O", 0.7137, 0.7652, 0.7106], ["O", 0.2128, 0.282, 0.9075], ["Ti", 0.3195, 0.3847, 0.9277], ["Ti", 0.3261, 0.3476, 0.5192], ["O", 0.9135, 0.258, 0.5648], ["Ti", 0.1199, 0.6009, 0.6219], ["O", 0.2566, 0.5346, 0.9409], ["Ti", 0.156, 0.6774, 0.9173], ["Ti", 0.7152, 0.6626, 0.7571], ["O", 0.0733, 0.3697, 0.8302], ["Ti", 0.0204, 0.5102, 0.8513], ["O", 0.5758, 0.2413, 0.9496], ["O", 0.441, 0.348, 0.5587], ["Ti", 0.377, 0.8559, 0.5182], ["Ti", 0.6647, 0.9576, 0.9016], ["Sc", 0.5578, 0.3113, 0.7796], ["O", 0.7016, 0.3913, 0.5654], ["O", 0.7669, 0.8149, 0.6338], ["O", 0.0028, 0.0197, 0.5375], ["O", 0.858, 0.5956, 0.7302], ["O", 0.6029, 0.3587, 0.8406], ["O", 0.0033, 0.5779, 0.7984], ["Ti", 0.5578, 0.5628, 0.8175], ["O", 0.6984, 0.5079, 0.7946], ["Ti", 0.297, 0.2196, 0.8587]]}, "structure_after_r2scan": {"lattice_angstrom": [[11.336, 0.0, 0.0], [0.0, 11.336, 0.0], [0.0, 0.0, 31.997]], "sites_fractional": [["Ga", 0.0042, 0.998, 0.4337], ["Ga", 0.223, 0.2013, 0.4416], ["Ga", 0.9984, 0.5072, 0.4448], ["Ga", 0.2224, 0.71, 0.4447], ["Ga", 0.5235, 0.0204, 0.4392], ["Ga", 0.7243, 0.2223, 0.4413], ["Ga", 0.4996, 0.5039, 0.4461], ["Ga", 0.7855, 0.7949, 0.442], ["As", 0.1212, 0.3669, 0.4039], ["As", 0.3746, 0.1213, 0.3967], ["As", 0.1307, 0.8613, 0.3979], ["As", 0.3732, 0.6211, 0.3996], ["As", 0.6228, 0.3763, 0.4009], ["As", 0.8722, 0.1264, 0.3961], ["As", 0.6311, 0.8767, 0.3974], ["As", 0.8714, 0.6288, 0.4013], ["Ga", 0.9996, 0.252, 0.3545], ["Ga", 0.2504, 0.9951, 0.354], ["Ga", 0.9987, 0.7466, 0.3541], ["Ga", 0.2491, 0.4944, 0.3561], ["Ga", 0.4988, 0.2539, 0.3549], ["Ga", 0.7508, 1.0, 0.3526], ["Ga", 0.499, 0.749, 0.3554], ["Ga", 0.747, 0.4992, 0.3558], ["As", 0.125, 0.125, 0.31], ["As", 0.375, 0.375, 0.31], ["As", 0.125, 0.625, 0.31], ["As", 0.375, 0.875, 0.31], ["As", 0.625, 0.125, 0.31], ["As", 0.875, 0.375, 0.31], ["As", 0.625, 0.625, 0.31], ["As", 0.875, 0.875, 0.31], ["Ga", 0.0, 0.0, 0.2657], ["Ga", 0.25, 0.25, 0.2657], ["Ga", 0.0, 0.5, 0.2657], ["Ga", 0.25, 0.75, 0.2657], ["Ga", 0.5, 0.0, 0.2657], ["Ga", 0.75, 0.25, 0.2657], ["Ga", 0.5, 0.5, 0.2657], ["Ga", 0.75, 0.75, 0.2657], ["As", 0.125, 0.375, 0.2214], ["As", 0.375, 0.125, 0.2214], ["As", 0.125, 0.875, 0.2214], ["As", 0.375, 0.625, 0.2214], ["As", 0.625, 0.375, 0.2214], ["As", 0.875, 0.125, 0.2214], ["As", 0.625, 0.875, 0.2214], ["As", 0.875, 0.625, 0.2214], ["Ga", 0.0, 0.25, 0.1771], ["Ga", 0.25, 0.0, 0.1771], ["Ga", 0.0, 0.75, 0.1771], ["Ga", 0.25, 0.5, 0.1771], ["Ga", 0.5, 0.25, 0.1771], ["Ga", 0.75, 0.0, 0.1771], ["Ga", 0.5, 0.75, 0.1771], ["Ga", 0.75, 0.5, 0.1771], ["As", 0.125, 0.125, 0.1329], ["As", 0.375, 0.375, 0.1329], ["As", 0.125, 0.625, 0.1329], ["As", 0.375, 0.875, 0.1329], ["As", 0.625, 0.125, 0.1329], ["As", 0.875, 0.375, 0.1329], ["As", 0.625, 0.625, 0.1329], ["As", 0.875, 0.875, 0.1329], ["Ga", 0.9994, 0.0024, 0.0898], ["Ga", 0.2523, 0.2522, 0.0872], ["Ga", 0.0008, 0.4999, 0.0895], ["Ga", 0.2488, 0.7531, 0.0889], ["Ga", 0.5033, 0.9998, 0.0876], ["Ga", 0.7451, 0.2506, 0.0882], ["Ga", 0.4971, 0.503, 0.0875], ["Ga", 0.7478, 0.7486, 0.0883], ["As", 0.1291, 0.3861, 0.0428], ["As", 0.3832, 0.1301, 0.0431], ["As", 0.1279, 0.8851, 0.0453], ["As", 0.3699, 0.6314, 0.0427], ["As", 0.6253, 0.3813, 0.0431], ["As", 0.8679, 0.1165, 0.0451], ["As", 0.627, 0.8723, 0.0417], ["As", 0.8734, 0.6203, 0.0457], ["Ga", 0.9789, 0.2675, 0.0106], ["Ga", 0.2663, 0.9964, 0.0012], ["Ga", 0.0011, 0.7511, 0.0074], ["Ga", 0.2187, 0.544, 0.9978], ["Ga", 0.4989, 0.2645, 0.998], ["Ga", 0.7809, 0.9641, 0.9982], ["Ga", 0.4755, 0.7737, 0.9989], ["Ga", 0.7677, 0.4853, 0.9985], ["Ti", 0.323, 0.392, 0.7616], ["O", 0.2504, 0.7909, 0.9085], ["O", 0.7225, 0.5517, 0.9497], ["O", 0.8577, 0.2816, 0.8139], ["O", 0.2428, 0.6407, 0.6526], ["Ti", 0.8782, 0.8992, 0.5252], ["O", 0.8426, 0.9333, 0.8667], ["O", 0.8043, 0.7515, 0.792], ["Ti", 0.7539, 0.9512, 0.6106], ["O", 0.3251, 0.0367, 0.7271], ["Ti", 0.3523, 0.1689, 0.6989], ["O", 0.0143, 0.9833, 0.9209], ["Ti", 0.9061, 0.86, 0.9184], ["O", 0.3037, 0.7635, 0.7307], ["O", 0.6462, 0.5185, 0.7105], ["O", 0.0003, 0.7406, 0.9099], ["O", 0.7015, 0.2445, 0.7488], ["O", 0.9567, 0.1982, 0.8859], ["O", 0.116, 0.0861, 0.4632], ["O", 0.9455, 0.4736, 0.4994], ["Ti", 0.2496, 0.6275, 0.7079], ["Ti", 0.6429, 0.6569, 0.9195], ["Sc", 0.8059, 0.463, 0.687], ["Ti", 0.6025, 0.2575, 0.8943], ["O", 0.8785, 0.1578, 0.7127], ["O", 0.756, 0.9647, 0.5543], ["O", 0.3594, 0.1157, 0.6439], ["O", 0.2647, 0.9582, 0.5377], ["O", 0.5087, 0.777, 0.5431], ["O", 0.5158, 0.9187, 0.8993], ["O", 0.861, 0.5162, 0.8553], ["O", 0.3796, 0.8941, 0.9788], ["O", 0.2174, 0.2633, 0.6994], ["O", 0.9788, 0.3937, 0.7091], ["O", 0.5449, 0.1479, 0.6865], ["Ti", 0.8422, 0.3651, 0.5294], ["O", 0.0237, 0.2147, 0.9583], ["O", 0.5166, 0.1247, 0.7991], ["Ti", 0.7829, 0.8961, 0.8156], ["O", 0.4261, 0.3155, 0.8871], ["Ti", 0.1676, 0.071, 0.5227], ["O", 0.4421, 0.9346, 0.477], ["O", 0.5833, 0.5925, 0.8693], ["O", 0.9553, 0.9091, 0.6921], ["O", 0.4138, 0.906, 0.7988], ["O", 0.15, 0.5914, 0.8686], ["Ti", 0.5131, 0.0861, 0.6353], ["O", 0.7586, 0.3297, 0.8961], ["O", 0.1066, 0.6132, 0.4709], ["O", 0.0233, 0.182, 0.6453], ["O", 0.2978, 0.7409, 0.4928], ["Ti", 0.9118, 0.3208, 0.9247], ["O", 0.1125, 0.4356, 0.6382], ["O", 0.1504, 0.1628, 0.5693], ["O", 0.9234, 0.7781, 0.5541], ["O", 0.5237, 0.699, 0.9518], ["O", 0.4242, 0.2879, 0.7346], ["Ti", 0.4949, 0.0062, 0.8332], ["O", 0.0001, 0.4349, 0.9096], ["O", 0.7562, 0.0491, 0.6623], ["O", 0.8042, 0.2868, 0.4855], ["O", 0.1829, 0.4233, 0.5265], ["Ti", 0.7112, 0.1899, 0.6933], ["O", 0.7438, 0.3096, 0.6625], ["O", 0.0068, 0.1387, 0.7851], ["O", 0.0086, 0.71, 0.6307], ["O", 0.0761, 0.6568, 0.7122], ["O", 0.522, 0.8844, 0.7108], ["Ti", 0.9259, 0.046, 0.6708], ["Ti", 0.8546, 0.1621, 0.7699], ["Sc", 0.3469, 0.9323, 0.9173], ["O", 0.9161, 0.0102, 0.6125], ["O", 0.6269, 0.111, 0.8756], ["Sc", 0.912, 0.7318, 0.6842], ["O", 0.1102, 0.6592, 0.9783], ["O", 0.1515, 0.1288, 0.8584], ["O", 0.6349, 0.9083, 0.8337], ["Ti", 0.8659, 0.6546, 0.5934], ["O", 0.1942, 0.4889, 0.7453], ["O", 0.9051, 0.8995, 0.4647], ["Ti", 0.5194, 0.5347, 0.6774], ["Ti", 0.027, 0.2188, 0.8341], ["O", 0.275, 0.2013, 0.4979], ["O", 0.3871, 0.4106, 0.4718], ["O", 0.7931, 0.0205, 0.7803], ["O", 0.7425, 0.0048, 0.9446], ["O", 0.385, 0.5226, 0.7092], ["O", 0.5848, 0.5862, 0.4849], ["O", 0.866, 0.3612, 0.9819], ["O", 0.7352, 0.7908, 0.9119], ["Ti", 0.0896, 0.5495, 0.5278], ["Ti", 0.7707, 0.3984, 0.839], ["O", 0.7275, 0.6344, 0.5652], ["O", 0.9733, 0.5427, 0.5748], ["Ti", 0.0835, 0.3177, 0.6726], ["Ti", 0.0938, 0.1172, 0.918], ["Ti", 0.6167, 0.8127, 0.672], ["O", 0.1745, 0.6317, 0.5666], ["O", 0.3714, 0.0714, 0.8678], ["Ti", 0.5721, 0.3456, 0.5873], ["O", 0.8317, 0.5848, 0.6462], ["O", 0.7405, 0.7872, 0.4971], ["Ti", 0.6314, 0.691, 0.5236], ["Ti", 0.0256, 0.5333, 0.7443], ["O", 0.5817, 0.1862, 0.5998], ["O", 0.5347, 0.6864, 0.6579], ["O", 0.6214, 0.1222, 0.4636], ["Ti", 0.9998, 0.138, 0.5842], ["O", 0.4443, 0.4567, 0.7904], ["O", 0.5859, 0.937, 0.6282], ["O", 0.8928, 0.8493, 0.979], ["O", 0.2984, 0.285, 0.8067], ["Ti", 0.3905, 0.8936, 0.743], ["O", 0.5733, 0.6747, 0.78], ["O", 0.536, 0.4328, 0.6338], ["O", 0.3701, 0.3478, 0.9778], ["O", 0.2298, 0.0516, 0.947], ["O", 0.7297, 0.7591, 0.7098], ["O", 0.2167, 0.2783, 0.9078], ["Ti", 0.3232, 0.3825, 0.9272], ["Ti", 0.3248, 0.3489, 0.5166], ["O", 0.9189, 0.2585, 0.5633], ["Ti", 0.1178, 0.5984, 0.618], ["O", 0.2576, 0.5317, 0.9405], ["Ti", 0.1552, 0.6727, 0.9173], ["Ti", 0.7241, 0.6549, 0.757], ["O", 0.0852, 0.3645, 0.8306], ["Ti", 0.0268, 0.5048, 0.8507], ["O", 0.5772, 0.2376, 0.9488], ["O", 0.4386, 0.3532, 0.5567], ["Ti", 0.3817, 0.8516, 0.5171], ["Ti", 0.6713, 0.9526, 0.8975], ["Sc", 0.5539, 0.2831, 0.7811], ["O", 0.7016, 0.3881, 0.558], ["O", 0.7765, 0.8077, 0.6317], ["O", 0.0043, 0.0221, 0.5358], ["O", 0.8667, 0.5871, 0.7302], ["O", 0.6082, 0.3476, 0.8381], ["O", 0.015, 0.5695, 0.7973], ["Ti", 0.5629, 0.5516, 0.8151], ["O", 0.7065, 0.5036, 0.7937], ["Ti", 0.3003, 0.216, 0.8588]]}, "definitions": "The barrier for holes is the channel's valence edge less the insulator's, and that for electrons is the insulator's conduction edge less the channel's. By our own rule, the glass's valence edge passes over one filled level for every 20 anions, which in oxides usually puts it 0.2 to 0.7 eV under the highest, and with nitrogen can put it further. Its conduction edge passes over up to as many empty levels that are spread over fewer than ten atoms.", "run_times": ["r²SCAN and HSE06 on the channel's crystal in our DFT code (8 atoms): 46 s on 16 vCPUs (Intel Xeon).", "melt, quench and vibrations of the glass with PET-MAD, 6 runs (106 atoms): 1,578 to 1,669 s each on 4 vCPUs (AMD EPYC).", "r²SCAN relaxation of the glass in our DFT code, 6 runs (106 atoms): 140 to 824 s each on 16 vCPUs (AMD EPYC, Intel Xeon).", "levels of the glass in our DFT code, once with HSE06 and twice with dielectric-dependent PBE0, 6 runs (106 atoms): 296 to 1,146 s each on 16 vCPUs (AMD EPYC, Intel Xeon).", "melt and quench of the insulator on the channel with PET-MAD, 10 runs (230 atoms): 1,142 to 4,284 s each on 16 vCPUs (AMD EPYC).", "r²SCAN relaxation of the stack in our DFT code, 10 runs (230 atoms): 232 to 884 s each on 16 vCPUs (AMD EPYC, Intel Xeon)."]}